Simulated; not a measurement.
{"formula": "LaAmCl6", "space_group": "P-6", "property": "relaxed structure and formation energy", "method": {"name": "r²SCAN+rVV10", "program": "dft", "known_error": "On compounds of Pa to Cm in our tests, with or without rVV10, it missed over 50 measured formation enthalpies by 0.07 to 0.08 eV per atom and 147 volumes by 2.2% on average."}, "notes": ["DFT took every step of the relaxation. No distortion of lower symmetry was looked for, except any that an order of spins or orbitals brings, so the crystal may be unstable against one.", "The values with spin–orbit coupling rest on a further run, with no atom moved and the spins started along c. All the others leave it out. With Pa to Cm we haven't tested the coupling's effect on the formation energy against measurement, and it can differ much between functionals and between programs.", "The hull is built from a list of measured and predicted phases of these elements, in the same method. Most of those were relaxed by a learned potential and then loosely by DFT, which in a few left the potential's cell as it was.", "In our tests the cohesive energies of Th to Cm missed by up to 1 eV per atom.", "The density takes Am's mass number as 243.", "A label such as Cl1 counts that element's sites, in the structure's order.", "Our list of phases has no other structure of this formula, so none was compared.", "Nearly all the compounds of Am from which the hull is built are copies of like elements' compounds, so a missing competing phase is likelier than usual.", "A partly filled 5f shell has several states in r²SCAN, and a calculation can end in one that is up to 0.1 eV per atom above the lowest, with another gap and another ranking of the magnetic orders. In our tests against measurement, r²SCAN bound trivalent americium too weakly, by about 0.8 eV for each Am atom, and tetravalent by 0.4. So it can make americium divalent where it really isn't.", "The moments on americium are the spins alone, without the orbital moment. In trivalent americium, the usual kind, the orbital moment cancels the spin, so americium may really have no moment.", "Americium has no stable isotope, so this crystal is radioactive.", "With spin–orbit coupling a gap in r²SCAN+rVV10 is usually too narrow, so it needn't be nearer the real one than the gap without.", "r²SCAN+rVV10 can choose the wrong magnetic order, or give one to a crystal that really has none."], "caution": "Some of these results are doubtful; see the notes after them.", "values": {"formation_energy_eV_per_atom": -2.633, "energy_above_hull_meV_per_atom": 3, "cohesive_energy_eV_per_atom": 4.47, "band_gap_eV": 0.52, "gap_is_direct": false, "least_direct_gap_eV": 0.57, "density_g_per_cm3": 4.84, "volume_Å3_per_atom": 25.52, "magnetic_order": "ferromagnetic", "kind_of_order_is_decided_in_this_method": false, "net_moment_μB_per_formula_unit": 6.0, "formation_energy_with_spin_orbit_eV_per_atom": -2.646, "band_gap_with_spin_orbit_eV": 0.38, "dimensions_of_bonding": 3, "is_polar": false, "nearest_neighbours_Å": {"Am–Cl": 2.9, "La–Cl": 2.93}, "neighbours": {"La": "9 Cl (6 at 2.93 and 3 at 2.95 Å) [LaCl₉ tricapped trigonal prism]", "Am": "9 Cl at 2.90 Å [AmCl₉ tricapped trigonal prism]", "Cl1": "2 Am at 2.90 Å and 1 La at 2.95 Å", "Cl2": "1 Am at 2.90 Å and 2 La at 2.93 Å"}, "lowest_mixture_of_other_formulas": [{"formula": "LaCl3", "space_group": "P6_3/m", "share_of_atoms": 0.5, "formation_energy_eV_per_atom": -2.871, "structure_is_from": "the Materials Project"}, {"formula": "AmCl3", "space_group": "P6_3/m", "share_of_atoms": 0.5, "formation_energy_eV_per_atom": -2.402}], "energy_above_that_mixture_meV_per_atom": 3}, "structure": {"cell": {"a": 7.402, "c": 4.302}, "sites": [["La", "1a", 0, 0, 0], ["Am", "1d", "1/3", "2/3", 0.5], ["Cl", "3j", 0.0562, 0.4233, 0], ["Cl", "3k", 0.2838, 0.2527, 0.5]], "relaxed_in": "r²SCAN+rVV10", "before_relaxation": {"source": "a guess, made by putting other elements into another crystal's structure, with its cell estimated from like compounds, by learned potentials and a fit to DFT's volumes", "space_group": "P-6", "cell": {"a": 7.465, "c": 4.277}, "sites": [["La", "1a", 0, 0, 0], ["Am", "1d", "1/3", "2/3", 0.5], ["Cl", "3j", 0.0597, 0.4235, 0], ["Cl", "3k", 0.277, 0.2496, 0.5]]}}, "notes_on_the_results": {"notes": ["Through its 9 Cl, La shares faces with 2 La, and edges with 6 Am. Through its 9 Cl, Am shares faces with 2 Am, and edges with 6 La.", "The formation energy is relative to double hcp La, double hcp Am (antiferromagnetic in r²SCAN+rVV10, unlike the real metal) and Cl₂ molecules.", "The relaxed crystal is itself among the listed phases, one built by analogy with a form of LaNdCl₆.", "The magnetic order is undecided, since the lowest states are too close to rank with confidence.", "A distortion to a lower symmetry strains the crystal by up to 0.4% and shifts atoms by up to 0.03 Å, which is averaged out in the structure that is given. Before that averaging, Am has 9 Cl at 2.87 to 2.93 Å.", "The band gap is indirect, from M to L. Both edges of the gap belong to the majority spin. The least direct gap within one spin lies at M. r²SCAN puts the filled 5f levels of americium too high and the empty ones too low, so the real gap may be much wider than r²SCAN's, as it was by 1.5 to 2 eV in our tests of three dioxides.", "Spin–orbit coupling changes the gap by at most a third, and on average narrows the direct gaps by under a third of the least one, so the bands are taken not to be inverted by it."]}, "run_times": {"relaxation_and_ground_state": ["r²SCAN+rVV10 single point, 9 runs (8 atoms, spin-polarised): from 24 s (54 k-points) to 1.7 min (112 k-points, light settings) on 4 vCPUs, summing to 7.7 min.", "r²SCAN+rVV10 single point, 14 runs (spin-polarised): from 17 s (8 atoms, 288 k-points, light settings) to 1.7 min (16 atoms, 100 k-points) on 16 vCPUs (Intel Xeon), summing to 10 min.", "r²SCAN+rVV10 relaxation, 3 runs (spin-polarised): from 2.5 min (16 atoms, 48 k-points, 5 steps) to 5.2 min (8 atoms, 96 k-points, 10 steps) on 16 vCPUs (Intel Xeon), summing to 11 min.", "r²SCAN+rVV10 single point with band energies, 2 runs (8 atoms, 180 k-points, spin-polarised): 72 s (bands at 20 k-points) and 87 s (bands at 186 k-points) on 16 vCPUs (Intel Xeon).", "r²SCAN+rVV10 single point with band energies (8 atoms, 60 k-points, bands at 16 k-points, spin-polarised): 82 s on 4 vCPUs (Intel Xeon).", "r²SCAN+rVV10+SOC single point with band energies, 2 runs (8 atoms, 60 k-points): 1.7 min (bands at 16 k-points) and 5.1 min (with a search for the band edges over many further k-points) on 16 vCPUs (Intel Xeon).", "Together these used 8.8 vCPU-hours."]}}